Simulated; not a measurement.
{"formula": "Mg(NH3)(H5BN)2", "space_group": "P2_1/c", "property": "refractive index and optical absorption", "method": {"name": "r²SCAN+rVV10 by independent particles, moved to HSE06's gap, without excitons, local fields, phonons or spin–orbit coupling", "program": "dft", "known_error": "In our tests on 54 crystals with direct gaps over 1.2 eV, it missed the refractive index measured below the gap by 3% on average, while Abbe numbers were about a quarter too high, and absorption near the edge was often only half the measured."}, "notes": ["Local fields would lower the index and the absorption most for light polarised perpendicular to its layers. In our tests on four layered semiconductors, that index less the one within the layers was 0.2 to 0.6 too high, so a large birefringence may be half the real one, and a small one many times too small or of the wrong sign.", "The onsets share the error of HSE06's gap. In our tests on 19 crystals other than halides to which it gave over 6 eV, HSE06 missed the measured gap, mostly an edge of absorption, by 0.65 eV on average, and was usually too narrow.", "Coordinates of k are in the reciprocal axes of the conventional cell.", "The remaining notes are on the crystal's structure and ground state.", "The gap in r²SCAN+rVV10 is typically 20 to 30% too narrow, by our tests."], "values": {"refractive_index_at_long_wavelengths": 1.58, "electronic_permittivity": 2.5, "refractive_index_at_589_nm": 1.6, "refractive_index_at_589_nm_by_polarisation": {"at 27° from a": 1.59, "along b": 1.6, "at 33° from c": 1.6}, "birefringence_at_long_wavelengths": 0.012, "birefringence_at_589_nm": 0.013, "abbe_number": 56, "onset_of_direct_absorption_at_1_per_μm_eV": 6.73, "onset_above_band_gap_eV": 0.14, "onset_of_direct_absorption_at_10_per_μm_eV": 7.66, "direct_absorption_at_589_nm_per_μm": 0, "efficiency_of_an_ideal_solar_cell_0.5_μm_thick_by_direct_absorption_percent": 0.0}, "structure": {"cell": {"a": 7.816, "b": 8.923, "c": 8.526, "beta": 95.29}, "sites": [["N", "4e", 0.0322, 0.0038, 0.2164], ["N", "4e", 0.3311, 0.6081, 0.9724], ["N", "4e", 0.414, 0.1241, 0.165], ["H", "4e", -0.0023, 0.0802, 0.1305], ["H", "4e", 0.0118, 0.0584, 0.318], ["H", "4e", 0.0577, 0.6995, 0.9955], ["H", "4e", 0.0583, 0.0788, 0.7943], ["H", "4e", 0.2197, 0.7175, 0.1868], ["H", "4e", 0.2608, 0.1561, 0.6718], ["H", "4e", 0.2448, 0.6492, 0.498], ["H", "4e", 0.3158, 0.507, 0.0253], ["H", "4e", 0.2743, 0.224, 0.3702], ["H", "4e", 0.3985, 0.1451, 0.0472], ["H", "4e", 0.4548, 0.6384, 0.0056], ["H", "4e", 0.4758, 0.1624, 0.8163], ["H", "4e", 0.4578, 0.6056, 0.3112], ["Mg", "4e", 0.2917, 0.5712, 0.7283], ["B", "4e", 0.2083, 0.7228, 0.0401], ["B", "4e", 0.3531, 0.2375, 0.7582]], "relaxed_in": "r²SCAN+rVV10", "starting_structure": "a calculated one from the Materials Project"}, "ground_state": {"method": "r²SCAN+rVV10", "program": "dft", "energy_above_hull_meV_per_atom": 13, "magnetic_order": "none"}, "notes_on_the_results": {"notes": ["Every transition is moved up by 1.03 eV, which makes the least direct gap 6.70 eV, as in HSE06. The band gap in HSE06 is 6.59 eV, and without phonons nothing is absorbed between the two.", "The transition across r²SCAN+rVV10's least direct gap, at a point near k = (0, 0.22, 0), is weak: its Kane energy 2|p|²/m is 0.13 eV, as a mean over polarisations. The first transition at that point whose mean Kane energy is 1 eV or more lies 1.27 eV higher.", "Some polarisation reaches 1 per μm at 6.70 eV, and at 7.07 eV all of them do, a spread of 0.37 eV. The first polarisation lies along b and the last perpendicular to the bc plane, 90° apart.", "Up to 14 eV, the mean ε₂, smoothed, has peaks of 3.1 at 9.9 eV and 3.0 at 13.1 eV."]}, "run_times": {"this_property": ["HSE06 single point with band energies (76 atoms, 12 k-points, bands at 9 k-points): 52 s on 16 vCPUs (AMD EPYC).", "r²SCAN+rVV10 single point with independent-particle optics, 2 runs (76 atoms, 36 k-points): 33 s (1 k-point for the optics, 121 empty bands) and 6.4 min (169 empty bands) on 16 vCPUs (AMD EPYC).", "Together these used 2.1 vCPU-hours."]}}